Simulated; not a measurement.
{"material": "amorphous SiO₂/largely crystalline HfO₂ with an oxide layer of 75% Dy and 25% La", "family": "dipole layers between amorphous silica and largely crystalline hafnia", "design": {"dopant": "La", "codopant": "Dy", "share": 75}, "added_cations_1e14_per_cm2": {"Dy": 5.44, "La": 1.81}, "method": "Learned potentials made this structure. NEP89 quenched the two films, and PET-MAD relaxed them, and then, with every mass set to 25 u, melted the middle of the stack at 5000 K, held it at 3200 K for 4.5 ps, cooled it to 1400 K in 9 ps and then to 100 K, and relaxed it. r²SCAN in our DFT code at 500 eV (PAW, Γ point, dipole correction) then relaxed it for up to 12 steps, towards 0.12 eV/Å. Atoms tagged 0 stayed where the potentials put them, and those tagged 2 moved as one body. The undoped stacks' and crystalline oxides' values were calculated beforehand in our DFT code, with the same PAW files. A threshold shift is the vacuum step of a blank, which is the same stack with a layer of HfO₂, less this stack's. The learned potential is poor for open 4f shells, so it melted Y in place of Dy, and only the DFT relaxation tells the two apart. There Dy is trivalent, with its 4f electrons held in the core, so their levels are left out of the gap.", "check_against_measurements": "This method missed its check: for six elements, differences between mean shifts were 0.32 V off, where 0.25 was allowed and predicting no change gives 0.44. That supports a large change's direction, and not its size. The other quantities are unchecked. Measured with Dy alone, in other stacks: about −0.25 V from a 1 nm cap, of which an unknown share reached the interface (Van Elshocht et al., Journal of Vacuum Science and Technology B 27, 209, 2009).", "limits": "There is no silicon channel, gate metal or fixed charge, and the layer was put at the interface by hand. The potentials have no explicit long-range electrostatics. PET-MAD's energies favour large dipoles more than r²SCAN's do, so it probably exaggerates differences between layers. The slab's free faces can set its gap. The melt's height is fixed by an assumed volume for each oxide, which the added thickness mostly repeats.", "note": "This is one small glass. Its step scatters from glass to glass by 0.6 to 1.2 V, depending on the layer, so only the mean of many is a prediction. A state's shares are as our DFT code divides it among the atoms, and another division would give other shares.", "caution": "Some of these results are doubtful; see the notes after them.", "zero_of_the_shifts": "The blank only adds HfO₂ to HfO₂, which should shift nothing, yet its vacuum step lies 0.26 ± 0.05 V from that of the stack with no layer, for an unknown cause. So the zero of these shifts is unsure by about that much, and those from the blank were mostly more negative than the measured ones.", "threshold_shift_of_all_cells_V": {"mean": -0.403, "standard_error": 0.076, "cells": 128, "mean_from_the_stack_with_no_layer": -0.138}, "r2SCAN": {"vacuum_step_hafnia_less_silica_eV": 0.14, "slab_gap_eV": 4.022, "highest_filled_state_shares": {"Si": 0.0, "O": 0.96, "Hf": 0.04, "Dy": 0.0, "La": 0.0}, "lowest_empty_state_shares": {"Si": 0.22, "O": 0.66, "Hf": 0.05, "Dy": 0.06, "La": 0.01}, "threshold_shift_V": -1.388, "largest_force_left_eV_per_angstrom": 0.084, "dopants": {"Dy": {"effective_coordination_number": 5.08, "oxygen_bond_angstrom": 2.235, "share_of_its_oxygens_on_Si": 0.38, "share_of_its_oxygens_on_Hf": 0.62}, "La": {"effective_coordination_number": 6.42, "oxygen_bond_angstrom": 2.473, "share_of_its_oxygens_on_Si": 0.17, "share_of_its_oxygens_on_Hf": 0.75}}, "Si_O_Si_bridges": 44, "oxygens_on_one_Si": 8, "O_O_bonds": 0}, "structure_from_the_learned_potentials": {"cell_angstrom": [10.5, 10.5, 29.0], "elements": "Si O O O O O O Si O Si O O Si O Si Si O O O O O O O Si O Si Si Si O Si O O Si O Si O O O Si Si O O O O O O Si Si O O O O O O Si Si O O O O O Si Si O O O O Si O Si O Si Hf O O Hf O O Hf Hf Hf O O Hf O O Hf O O O O O O Hf Hf O O Hf O O O O O O O O Hf O O Hf O O Hf Hf O O Hf O O O O O O Hf O Hf O O O Hf O O O Hf Hf Hf Hf O O O O O Hf Hf Dy La O O La O Dy O O Dy O Dy O Dy O O O O O Dy", "tags": "11101010101011101001100101010110001111101001011000011100110100110100000121111222111222112121221211121112111222122122121122212111121221212121222211111111111111111111", "positions_angstrom": [[7.428, 4.177, 11.922], [2.598, 10.208, 11.158], [10.114, 5.311, 14.342], [4.388, 4.452, 6.046], [2.426, 7.548, 11.671], [7.135, 4.186, 5.979], [2.548, 2.325, 11.826], [8.097, 5.47, 6.355], [6.399, 2.89, 12.055], [2.338, 1.19, 5.791], [6.458, 1.47, 9.761], [5.652, 2.505, 7.424], [5.692, 7.498, 9.643], [7.085, 6.679, 9.743], [10.085, 3.892, 13.485], [0.326, 8.301, 8.416], [9.628, 8.094, 9.486], [5.387, 7.601, 8.024], [7.51, 8.94, 6.958], [7.132, 0.32, 12.044], [4.119, 6.148, 12.949], [2.685, 3.723, 7.759], [7.8, 0.941, 7.548], [1.743, 3.573, 11.162], [9.202, 10.196, 5.402], [6.195, 1.46, 11.347], [0.176, 9.542, 5.734], [3.484, 6.25, 11.494], [9.549, 5.746, 5.654], [3.288, 1.152, 11.002], [8.229, 8.484, 11.678], [5.148, 8.707, 5.762], [6.307, 1.23, 8.196], [0.181, 9.492, 7.348], [1.816, 8.861, 10.871], [4.662, 4.598, 15.025], [9.945, 6.604, 11.894], [4.469, 6.659, 10.296], [7.348, 5.225, 9.082], [5.132, 10.328, 6.019], [10.2, 2.675, 14.527], [1.743, 5.409, 5.819], [5.978, 4.854, 8.26], [2.656, 4.925, 11.034], [0.517, 6.892, 7.626], [3.402, 1.617, 9.446], [3.962, 5.967, 14.608], [0.481, 6.482, 6.052], [0.49, 7.967, 5.266], [2.345, 2.781, 5.333], [3.814, 0.568, 5.473], [5.887, 8.823, 10.622], [1.68, 8.58, 9.296], [0.613, 3.95, 12.243], [2.765, 4.144, 6.188], [6.256, 7.944, 6.694], [7.747, 4.254, 10.314], [6.434, 8.655, 13.418], [8.501, 5.274, 7.93], [4.719, 0.941, 11.658], [6.557, 0.323, 5.356], [7.849, 10.387, 6.287], [6.812, 9.196, 11.947], [0.362, 8.979, 11.583], [1.267, 0.123, 5.161], [1.261, 2.967, 9.694], [5.297, 0.058, 7.644], [2.272, 2.344, 8.504], [1.971, 1.234, 7.374], [5.749, 4.013, 6.87], [7.004, 6.656, 6.075], [9.625, 7.958, 11.114], [9.846, 2.14, 23.404], [9.572, 2.0, 17.93], [9.764, 3.911, 19.757], [0.361, 5.674, 19.725], [1.696, 1.933, 18.303], [3.448, 3.889, 23.83], [2.006, 7.387, 22.308], [4.597, 5.637, 23.396], [2.903, 3.851, 18.436], [8.653, 3.497, 12.799], [1.633, 7.385, 20.212], [9.844, 5.639, 23.412], [5.846, 5.638, 21.811], [5.888, 0.387, 23.778], [0.276, 2.122, 19.757], [4.405, 3.816, 19.954], [8.697, 7.39, 23.839], [4.484, 0.379, 20.017], [8.7, 0.396, 23.838], [1.748, 0.35, 20.246], [8.698, 3.888, 23.834], [4.595, 9.134, 23.402], [0.445, 9.053, 19.69], [0.596, 9.132, 21.827], [4.168, 2.166, 17.969], [0.677, 5.462, 16.297], [0.731, 7.46, 16.041], [0.639, 3.891, 23.776], [4.541, 7.413, 19.518], [4.439, 9.558, 17.754], [1.748, 3.882, 20.135], [3.124, 9.136, 22.014], [7.022, 7.474, 20.112], [6.848, 1.958, 18.124], [9.931, 9.1, 15.933], [8.376, 2.14, 22.014], [0.64, 0.389, 23.777], [7.262, 7.389, 22.305], [1.815, 9.303, 18.238], [3.448, 7.387, 23.829], [9.847, 9.138, 23.414], [5.538, 5.579, 19.621], [8.375, 9.141, 22.027], [3.12, 5.638, 22.013], [8.282, 0.383, 18.407], [0.603, 2.138, 21.821], [6.935, 3.848, 20.102], [7.041, 0.367, 20.137], [0.594, 5.642, 21.825], [3.127, 2.136, 22.02], [5.889, 3.894, 23.777], [5.614, 2.161, 19.734], [3.449, 0.385, 23.833], [5.652, 9.112, 19.683], [6.945, 5.74, 18.167], [6.994, 9.163, 18.122], [9.715, 0.356, 19.878], [7.262, 0.39, 22.31], [1.662, 5.655, 18.151], [8.374, 5.64, 22.024], [5.888, 7.384, 23.773], [8.166, 7.355, 18.23], [7.259, 3.89, 22.305], [3.058, 0.374, 18.628], [4.595, 2.137, 23.409], [1.74, 3.754, 16.515], [5.849, 2.144, 21.826], [9.6, 5.599, 17.581], [0.638, 7.39, 23.786], [5.849, 9.133, 21.82], [2.01, 3.887, 22.304], [2.012, 0.386, 22.306], [7.97, 7.025, 13.902], [6.025, 9.415, 15.84], [7.539, 3.403, 15.926], [9.676, 8.382, 14.067], [3.199, 7.452, 17.567], [7.046, 5.526, 12.631], [7.929, 1.816, 14.624], [5.905, 1.162, 15.137], [7.988, 7.729, 16.093], [5.419, 3.012, 16.209], [9.561, 9.136, 18.0], [8.192, 3.86, 18.136], [4.288, 5.222, 17.918], [0.604, 1.852, 16.329], [0.864, 10.386, 15.673], [4.478, 7.311, 15.424], [8.446, 0.179, 16.076], [9.655, 7.29, 19.663], [2.313, 5.929, 14.802], [0.861, 7.176, 13.549]]}, "structure_after_r2SCAN": {"cell_angstrom": [10.5, 10.5, 29.0], "elements": "Si O O O O O O Si O Si O O Si O Si Si O O O O O O O Si O Si Si Si O Si O O Si O Si O O O Si Si O O O O O O Si Si O O O O O O Si Si O O O O O Si Si O O O O Si O Si O Si Hf O O Hf O O Hf Hf Hf O O Hf O O Hf O O O O O O Hf Hf O O Hf O O O O O O O O Hf O O Hf O O Hf Hf O O Hf O O O O O O Hf O Hf O O O Hf O O O Hf Hf Hf Hf O O O O O Hf Hf Dy La O O La O Dy O O Dy O Dy O Dy O O O O O Dy", "tags": "11101010101011101001100101010110001111101001011000011100110100110100000121111222111222112121221211121112111222122122121122212111121221212121222211111111111111111111", "positions_angstrom": [[7.252, 3.99, 11.787], [2.362, 10.257, 11.168], [9.863, 5.029, 14.126], [4.388, 4.452, 6.046], [2.419, 7.522, 11.631], [7.135, 4.186, 5.979], [2.53, 2.366, 11.786], [8.097, 5.47, 6.355], [6.145, 2.787, 11.934], [2.338, 1.19, 5.791], [6.434, 1.342, 9.764], [5.652, 2.505, 7.424], [5.648, 7.424, 9.625], [7.055, 6.624, 9.764], [9.875, 3.615, 13.278], [0.326, 8.301, 8.416], [9.575, 8.119, 9.402], [5.387, 7.601, 8.024], [7.51, 8.94, 6.958], [7.008, 0.221, 12.07], [4.052, 5.929, 12.772], [2.685, 3.723, 7.759], [7.8, 0.941, 7.548], [1.641, 3.535, 11.077], [9.202, 10.196, 5.402], [6.053, 1.317, 11.322], [0.176, 9.542, 5.734], [3.394, 6.179, 11.362], [9.549, 5.746, 5.654], [3.182, 1.124, 10.992], [8.175, 8.494, 11.53], [5.148, 8.707, 5.762], [6.307, 1.23, 8.196], [0.181, 9.492, 7.348], [1.739, 8.826, 10.884], [4.519, 4.229, 14.719], [9.808, 6.44, 11.645], [4.398, 6.562, 10.176], [7.345, 5.19, 9.074], [5.132, 10.328, 6.019], [10.028, 2.34, 14.227], [1.743, 5.409, 5.819], [5.978, 4.854, 8.26], [2.455, 4.933, 10.888], [0.517, 6.892, 7.626], [3.388, 1.609, 9.447], [3.833, 5.62, 14.394], [0.481, 6.482, 6.052], [0.49, 7.967, 5.266], [2.345, 2.781, 5.333], [3.814, 0.568, 5.473], [5.788, 8.759, 10.575], [1.666, 8.567, 9.298], [0.438, 3.828, 12.083], [2.765, 4.144, 6.188], [6.256, 7.944, 6.694], [7.664, 4.099, 10.205], [6.351, 8.418, 13.282], [8.501, 5.274, 7.93], [4.598, 0.746, 11.609], [6.557, 0.323, 5.356], [7.849, 10.387, 6.287], [6.741, 9.081, 11.883], [0.281, 8.827, 11.571], [1.267, 0.123, 5.161], [1.189, 2.885, 9.627], [5.297, 0.058, 7.644], [2.272, 2.344, 8.504], [1.971, 1.234, 7.374], [5.749, 4.013, 6.87], [7.004, 6.656, 6.075], [9.538, 7.872, 11.015], [9.594, 1.713, 23.059], [9.365, 1.603, 17.619], [9.528, 3.5, 19.448], [0.128, 5.256, 19.395], [1.483, 1.535, 17.968], [3.196, 3.462, 23.486], [1.754, 6.96, 21.964], [4.344, 5.21, 23.052], [2.694, 3.429, 18.115], [8.466, 3.227, 12.57], [1.411, 6.97, 19.847], [9.592, 5.212, 23.068], [5.594, 5.211, 21.467], [5.636, -0.04, 23.433], [0.052, 1.724, 19.427], [4.16, 3.386, 19.629], [8.444, 6.963, 23.494], [4.237, -0.032, 19.696], [8.448, -0.031, 23.494], [1.509, -0.066, 19.897], [8.445, 3.461, 23.489], [4.343, 8.708, 23.058], [0.219, 8.642, 19.373], [0.344, 8.705, 21.482], [3.959, 1.737, 17.63], [0.495, 5.071, 16.028], [0.57, 7.079, 15.757], [0.387, 3.464, 23.432], [4.328, 6.986, 19.2], [4.217, 9.147, 17.462], [1.511, 3.455, 19.793], [2.872, 8.709, 21.67], [6.791, 7.062, 19.772], [6.633, 1.551, 17.782], [9.817, 8.755, 15.703], [8.123, 1.713, 21.67], [0.388, -0.038, 23.432], [7.009, 6.962, 21.96], [1.568, 8.907, 17.893], [3.196, 6.96, 23.484], [9.595, 8.712, 23.069], [5.319, 5.147, 19.278], [8.122, 8.714, 21.683], [2.868, 5.211, 21.669], [8.066, -0.013, 18.11], [0.35, 1.711, 21.476], [6.693, 3.425, 19.744], [6.794, -0.04, 19.796], [0.342, 5.215, 21.48], [2.874, 1.709, 21.675], [5.637, 3.467, 23.432], [5.382, 1.738, 19.395], [3.196, -0.042, 23.488], [5.411, 8.705, 19.358], [6.743, 5.325, 17.836], [6.783, 8.771, 17.816], [9.477, -0.036, 19.571], [7.01, -0.037, 21.966], [1.474, 5.217, 17.842], [8.121, 5.213, 21.679], [5.636, 6.957, 23.428], [7.943, 6.949, 17.953], [7.007, 3.464, 21.96], [2.821, -0.032, 18.303], [4.343, 1.71, 23.065], [1.537, 3.352, 16.159], [5.597, 1.717, 21.482], [9.42, 5.196, 17.301], [0.386, 6.963, 23.442], [5.597, 8.706, 21.475], [1.758, 3.46, 21.96], [1.759, -0.041, 21.961], [7.84, 6.733, 13.775], [5.782, 9.062, 15.61], [7.368, 3.013, 15.615], [9.542, 8.061, 13.848], [2.966, 7.049, 17.3], [6.866, 5.337, 12.465], [7.758, 1.396, 14.349], [5.728, 0.802, 14.848], [7.82, 7.351, 15.856], [5.25, 2.636, 15.919], [9.344, 8.74, 17.725], [7.983, 3.456, 17.828], [4.099, 4.779, 17.579], [0.39, 1.472, 16.018], [0.749, 10.015, 15.362], [4.344, 6.947, 15.228], [8.327, -0.185, 15.778], [9.429, 6.877, 19.364], [2.18, 5.577, 14.561], [0.728, 6.855, 13.357]]}, "notes_on_the_results": {"known_limit": "Where our DFT code holds a lanthanide's 4f shell in the core, it uses pslibrary's PAW files with an added f projector. That projector was set by agreement with VASP, so a repeat in VASP isn't wholly independent. "}, "run_times": ["melt and quench of 2 cells with the learned potential PET-MAD, 64 runs (164 atoms): 2,496 to 7,906 s each on 4 vCPUs (AMD EPYC, Intel Xeon).", "r²SCAN relaxation in our DFT code, 128 runs (164 atoms): 144 to 1,318 s each on 16 vCPUs (AMD EPYC, Intel Xeon).", "HSE06 single point in our DFT code, 4 runs (164 atoms): 440 to 667 s each on 16 vCPUs (AMD EPYC)."]}